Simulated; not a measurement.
{"formula": "Li8HfO6", "space_group": "R-3", "property": "relaxed structure and formation energy", "method": {"name": "r²SCAN", "program": "dft", "known_error": "On oxides and halides in our tests, it missed measured formation enthalpies by 0.07 eV per atom and volumes by 1% on average. Its competing phases and elements may have used any of our builds. Put on one zero, their energies agreed within 0.13 meV per atom in nine of ten, but about one magnetic run in fifty ended in another state."}, "notes": ["A learned potential took the relaxation's first steps, and DFT finished it. No distortion of lower symmetry was looked for, except any that an order of spins or orbitals brings, so the crystal may be unstable against one.", "The values with spin–orbit coupling rest on a further run, with no atom moved. All the others leave it out.", "The hull is built from a list of measured and predicted phases of these elements, in the same method. Most of those were relaxed by a learned potential and then loosely by DFT, which in a few left the potential's cell as it was.", "In our tests the cohesive energies of 22 transition metals missed by 0.4 eV per atom on average, and a compound carries its elements' errors in proportion.", "A label such as Li1 counts that element's sites, in the structure's order.", "The formation energy is relative to bcc Li, hcp Hf and O₂ molecules.", "The relaxed crystal is itself among the listed phases, one from the Materials Project.", "The gap in r²SCAN is typically 20 to 30% too narrow, by our tests."], "values": {"formation_energy_eV_per_atom": -2.402, "energy_above_hull_meV_per_atom": 0, "cohesive_energy_eV_per_atom": 4.8, "band_gap_eV": 6.04, "gap_is_direct": false, "least_direct_gap_eV": 6.33, "density_g_per_cm3": 4.17, "volume_Å3_per_atom": 8.75, "magnetic_order": "none", "formation_energy_with_spin_orbit_eV_per_atom": -2.402, "band_gap_with_spin_orbit_eV": 6.01, "least_direct_gap_with_spin_orbit_eV": 6.3, "dimensions_of_bonding": 3, "is_polar": false, "nearest_neighbours_Å": {"Li–O": 1.87, "Hf–O": 2.1}, "neighbours": {"Li1": "6 O (3 at 2.13 and 3 at 2.39 Å) [LiO₆ octahedron, uneven bonds, angles 84 to 97°]", "Li2": "4 O at 1.87 to 2.00 Å [LiO₄ tetrahedron, angles 97 to 122°]", "Hf": "6 O at 2.10 Å [HfO₆ octahedron]", "O": "6 Li (5 at 1.87 to 2.13 and 1 at 2.39 Å) and 1 Hf at 2.10 Å"}, "shortest_distances_of_other_pairs_Å": {"Li–Li": 2.28, "Li–Hf": 2.73}, "lowest_mixture_of_other_formulas": [{"formula": "Li2O", "space_group": "Fm-3m", "share_of_atoms": 0.5, "formation_energy_eV_per_atom": -1.982, "structure_is_from": "the Materials Project"}, {"formula": "Li6Hf2O7", "space_group": "C2/c", "share_of_atoms": 0.5, "formation_energy_eV_per_atom": -2.82, "structure_is_from": "the Materials Project"}], "energy_above_that_mixture_meV_per_atom": -1}, "structure": {"cell": {"a": 5.443, "c": 15.354}, "sites": [["Li", "6c", 0, 0, 0.3445], ["Li", "18f", 0.0183, 0.3744, 0.8783], ["Hf", "3a", 0, 0, 0], ["O", "18f", 0.011, 0.3163, 0.0813]], "relaxed_in": "r²SCAN", "before_relaxation": {"source": "a calculated one from the Materials Project", "space_group": "R-3", "cell": {"a": 5.431, "c": 15.287}, "sites": [["Li", "6c", 0, 0, 0.3445], ["Li", "18f", 0.0185, 0.3746, 0.8784], ["Hf", "3a", 0, 0, 0], ["O", "18f", 0.0113, 0.3159, 0.0811]]}}, "notes_on_the_results": {"notes": ["Through its 6 O, Li1 shares edges with 9 Li and 3 Hf, and corners with 12 Li (Li–O–Li 120 to 162°). Through its 4 O, Li2 shares edges with 5 Li and 1 Hf, and corners with 10 Li (Li–O–Li 98 to 162°) and 2 Hf. Through its 6 O, Hf shares edges with 12 Li, and corners with 12 Li.", "Learned potentials relaxed some other structures of this formula and put them higher, and DFT didn't calculate them. The nearest is in space group P6_3cm, and is estimated to lie about 80 meV per atom higher.", "No moments survive from a start with parallel spins.", "The band gap is indirect, from Γ to the zone-boundary point k = (0, 0.5, 1). The least direct gap lies at a point near k = (0.59, −0.39, 0.34). Here k is in the reciprocal axes of the conventional cell."]}, "run_times": {"relaxation_and_ground_state": ["The learned potential PET-MAD, first guess at the structure, which DFT may not use (15 atoms): 11 s on 4 vCPUs (AMD EPYC).", "r²SCAN single point, 3 runs (15 atoms): from 6 s (4×4×4 k-mesh) to 13 s (7×7×7 k-mesh) on 4 vCPUs (Intel Xeon), summing to 27 s.", "r²SCAN relaxation (15 atoms, 81 k-points, 4 steps): 8 s on 4 vCPUs (Intel Xeon).", "r²SCAN single point with band energies, 3 runs (15 atoms, 81 k-points): from 8 s (bands at 32 k-points) to 12 s (bands at 89 k-points) on 4 vCPUs (Intel Xeon), summing to 29 s.", "r²SCAN+SOC single point with band energies (15 atoms, 4×4×4 k-mesh, bands at 11 k-points): 8 s on 16 vCPUs (Intel Xeon).", "Together these used 7.1 vCPU-minutes."]}}